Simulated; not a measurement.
{"formula": "VFe4Zn", "space_group": "F-43m", "property": "magnetic ground state among collinear orders", "method": {"name": "r²SCAN", "program": "dft", "known_error": "On metals of V to Ni other than oxides and halides in our tests, it told rightly whether a magnet has a net moment or is an antiferromagnet in 82 of 96, made strong magnets' net moments 14% too large on average, and gave moments to 13 of 22 that have no magnetic order. Its competing phases and elements may have used any of our builds. Put on one zero, their energies agreed within 0.13 meV per atom in nine of ten, but about one magnetic run in fifty ended in another state."}, "notes": ["The moments are spins alone, and a site's is that within a sphere whose radius is about 0.4 of its atom's shortest bond.", "The polarisation is averaged over about 0.1 eV.", "Moments that are too large can reverse the polarisation's sign, as they do in iron.", "r²SCAN puts the magnetic metals Cr, Fe and Co too low in energy beside many of their compounds, so one that has been made can seem unstable, most of all where that element is among its competing phases.", "In our tests r²SCAN made most magnetic metals' net moments too large, a few by over half. A weak moment can be several times too large, and even a large one may not be real."], "caution": "Some of these results are doubtful; see the notes after them.", "structure": {"cell": {"a": 6.729}, "sites": [["V", "4a", 0, 0, 0], ["Fe", "16e", 0.6242, 0.6242, 0.6242], ["Zn", "4c", 0.25, 0.25, 0.25]], "relaxed_in": "r²SCAN", "starting_structure": "a calculated one from the Alexandria database"}, "values": {"magnetic_order": "ferrimagnetic", "kind_of_order_is_decided_in_this_method": true, "net_moment_μB_per_formula_unit": 7.02, "magnetisation_T": 1.07, "site_moments_μB": {"V": -2.26, "Fe": 2.51, "Zn": -0.09}, "spin_polarisation_at_fermi_level_percent": 9, "list_of_orders": [{"order": "the ground state's order (spins opposed in none of the Fe–Fe pairs at 2.36 Å, none at 2.39 Å and all of the Fe–V pairs at 2.79 Å)", "energy_meV_per_magnetic_atom": 0}, {"order": "spins opposed in half of the Fe–Fe pairs at 2.36 Å, none at 2.39 Å and 3/4 of the Fe–V pairs at 2.79 Å (1.6 μB on V)", "energy_meV_per_magnetic_atom": 168}, {"order": "spins opposed in none of the Fe–Fe pairs at 2.36 Å, 2/3 at 2.39 Å and 2/3 of the Fe–V pairs at 2.79 Å (1.7 μB on V)", "energy_meV_per_magnetic_atom": 233}]}, "ground_state": {"method": "r²SCAN", "program": "dft", "energy_above_hull_meV_per_atom": 114}, "notes_on_the_results": {"notes": ["By their coarse meshes of k-points, the list's energies can be several meV off.", "Spins are parallel out to 2.39 Å, and opposed in all of the Fe–V pairs at 2.79 Å.", "This is the lowest state found from 12 collinear starts. The list's distances and energies, per V or Fe atom, are from rougher runs with fewer k-points, on the structure relaxed from parallel spins. Some spins of a parallel start turned over by themselves, so there is no relaxed parallel state to compare with. The list leaves out further states, from +240 up."]}}